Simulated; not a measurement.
{"formula": "ScI3", "space_group": "R-3", "property": "Seebeck coefficient against doping and temperature", "of": {"carriers": "holes"}, "method": {"name": "Boltzmann equation at a constant relaxation time, on r²SCAN's bands with spin–orbit coupling and without rVV10", "program": "The DFT code and BoltzTraP2 26.3.1", "known_error": "In our only tests with gaps over 1 eV in r²SCAN, on three oxides and TiCoSb, whose gaps reach 2.2 eV, it fell short of all 14 measured coefficients, typically by a third."}, "notes": ["BoltzTraP2 interpolated the bands from 125 k-points that symmetry leaves distinct, and misses further points near the edges by about 2 meV.", "Each mass is that of one parabolic band with as many holes and the same conductivity or Seebeck coefficient.", "The values without an axis are for grains of all orientations side by side.", "While one sign of carrier conducts, the coefficient depends on how the relaxation time changes with energy, and not on its length. The second set of values has scattering in proportion to the density of states, which in doped crystals missed measurements by more, nearly always falling short, and sometimes had the wrong sign.", "The highest power factor is sought among the dopings of 10¹⁷ to 10²¹ per cm³ that give the coefficient the carriers' own sign, and leave the Fermi level within 0.5 eV of the gap.", "Doping only moves the Fermi level in the static crystal's bands, which is crude at 10²¹ per cm³. Phonon drag and polarons are left out, and whether the crystal can be so doped or so heated isn't calculated.", "The remaining notes are on the crystal's structure and ground state.", "The gap of a halide in r²SCAN+rVV10 is typically 25 to 35% too narrow, by our tests.", "With spin–orbit coupling a gap in r²SCAN+rVV10 is usually too narrow, so it needn't be nearer the real one than the gap without."], "values": {"net_doping_per_cm3": [1e+18, 1e+19, 1e+20, 1e+21], "seebeck_coefficient_microvolt_per_K": {"300 K": [542, 345, 164, 44], "600 K": [636, 438, 245, 81], "900 K": [684, 486, 290, 108]}, "seebeck_coefficient_with_scattering_by_density_of_states_microvolt_per_K": {"300 K": [474, 281, 115, 21], "600 K": [575, 378, 189, 40], "900 K": [627, 429, 235, 60]}, "seebeck_coefficient_by_axis_microvolt_per_K": {"a": {"300 K": [551, 354, 170, 45], "600 K": [642, 444, 251, 81], "900 K": [688, 490, 293, 107]}, "c": {"300 K": [524, 329, 152, 41], "600 K": [622, 424, 233, 80], "900 K": [676, 478, 283, 109]}}, "conductivity_over_relaxation_time_1e18_per_ohm_m_s": {"300 K": [0.03, 0.3, 2.9, 24], "600 K": [0.027, 0.27, 2.7, 22], "900 K": [0.024, 0.24, 2.4, 19]}, "conductivity_over_relaxation_time_by_axis_1e18_per_ohm_m_s": {"a": {"300 K": [0.029, 0.29, 2.9, 26], "600 K": [0.028, 0.28, 2.8, 24], "900 K": [0.025, 0.25, 2.5, 21]}, "c": {"300 K": [0.032, 0.32, 2.9, 20], "600 K": [0.026, 0.26, 2.5, 18], "900 K": [0.022, 0.22, 2.1, 16]}}, "fermi_level_below_the_valence_band_top_eV": {"300 K": [-0.09, -0.03, 0.04, 0.22], "600 K": [-0.25, -0.13, 0.0, 0.21], "900 K": [-0.43, -0.25, -0.06, 0.18]}, "conductivity_mass_in_electron_masses": {"300 K": [0.95, 0.95, 0.98, 1.2], "600 K": [1.0, 1.0, 1.1, 1.3], "900 K": [1.2, 1.2, 1.2, 1.5]}, "seebeck_mass_in_electron_masses": {"300 K": [1.5, 1.5, 1.5, 1.5], "600 K": [1.5, 1.5, 1.5, 1.4], "900 K": [1.5, 1.5, 1.5, 1.3]}, "highest_power_factor_over_relaxation_time_1e10_W_per_m_K2_s": {"300 K": 8.1, "600 K": 20, "900 K": 28}, "doping_at_that_power_factor_per_cm3": {"300 K": 2e+20, "600 K": 3e+20, "900 K": 4e+20}, "seebeck_coefficient_at_that_power_factor_microvolt_per_K": {"300 K": 124, "600 K": 154, "900 K": 172}, "gap_of_these_bands_eV": 1.98}, "structure": {"cell": {"a": 7.173, "c": 20.402}, "sites": [["Sc", "6c", 0, 0, 0.1664], ["I", "18f", 0.0007, 0.3459, 0.4182]], "relaxed_in": "r²SCAN+rVV10", "starting_structure": "a calculated one from the Materials Cloud three-dimensional crystals database, as copied in the data set Massive Atomic Diversity"}, "ground_state": {"method": "r²SCAN+rVV10", "program": "dft", "energy_above_hull_meV_per_atom": 0, "magnetic_order": "none"}, "notes_on_the_results": {"notes": ["The bands have a gap of 1.98 eV, against a gap of 2.33 eV without spin–orbit coupling.", "Within 0.3 eV of their top, the valence bands have maxima at Γ (one valley, shared by 2 bands)."]}, "run_times": {"this_property": ["r²SCAN single point, 2 runs (8 atoms): 8 s (50 k-points) and 11 s (162 k-points) on 4 vCPUs (AMD EPYC).", "r²SCAN single point with band energies, 3 runs (8 atoms, 50 k-points): from 12 s (bands at 19 k-points) to 16 s (bands at 41 k-points) on 4 vCPUs (AMD EPYC), summing to 41 s.", "r²SCAN+SOC single point with band energies, 3 runs (8 atoms, 50 k-points): from 10 s (bands at 4 k-points) to 64 s (bands at 131 k-points) on 16 vCPUs, summing to 85 s.", "BoltzTraP2, band interpolation and Boltzmann transport (8 atoms, 11 bands, 125 irreducible k-points): 6 s on 4 vCPUs (AMD EPYC).", "BoltzTraP2, band interpolation and search for valleys (8 atoms, 11 bands, 125 irreducible k-points): 3 s on 4 vCPUs (AMD EPYC).", "Together these used 27 vCPU-minutes."]}}